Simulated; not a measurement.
{"title": "Surface group's replacement, on hydroxylated bixbyite In₂O₃(111), with 3.4 bridging OH per nm²: CF₃COOH replaces a surface OH with O₂CCF₃, releasing H₂O", "sort": "surface group's replacement", "process": "Steps of this sort occur in a surface's treatment before or during atomic layer deposition. These molecules and this surface are one of many combinations that were calculated for comparison, and need not be a working process.", "equation": "OH* + CF₃COOH → O₂CCF₃* + H₂O", "notation": "A star marks what is bound to the surface.", "surface": "hydroxylated bixbyite In₂O₃(111), with 3.4 bridging OH per nm²", "molecules": ["CF₃COOH, trifluoroacetic acid", "H₂O, water"], "series": [{"series": "on several surfaces: CF₃COOH replaces a surface OH with O₂CCF₃, releasing H₂O", "what_changes": "the surface", "here": "hydroxylated bixbyite In₂O₃(111), with 3.4 bridging OH per nm²"}, {"series": "on hydroxylated bixbyite In₂O₃(111), with 3.4 bridging OH per nm²: HY replaces a surface OH with Y, releasing H₂O", "what_changes": "the molecule HY", "here": "CF₃COOH"}], "method": {"slab": "The slab was cut from the bulk crystal, with 3 trilayers, of which the lowest is held. Water was split on it, at places that were sought with the learned potential PET-MAD and ranked in r²SCAN+rVV10. Its back has the same ending, which is held too. The cell has r²SCAN+rVV10's own lattice constants. For this record DFT relaxed all but the 49 held atoms of the slab's 138 (In₄₈H₁₂O₇₈), in a periodic cell of 14.32 by 14.32 Å at 120° (1.78 nm²) that is 27.5 Å high.", "dft": "Plane-wave PAW DFT in our DFT code, with a cutoff of 570 eV (around which the plane waves fade out), the Γ point alone, Gaussian smearing of 0.01 eV and a dipole correction. Each gas is one molecule in a box, at the same cutoff. Structures were converged on r²SCAN+rVV10's own forces, to 0.03 eV/Å unless a doubt says otherwise, by our optimiser, in which a learned potential only chooses the next point. Each energy is then a single point with a search for lower electronic states, magnetic ones included. The values in HSE06-D3(BJ), rev-vdW-DF2, RPBE and ωB97M-V are such single points on r²SCAN+rVV10's structures, and not those methods' own minima or saddles. RPBE has no dispersion term, so can put a state that dispersion binds, as it does a large adsorbed molecule, far too high.", "search": "Paths were searched with the potential PET-MAD (PET-MAD-S 1.6, learned from r²SCAN without spin), with D3(BJ) added. From 4 choices of reacting atoms it relaxed 224 poses with the bonds half made, tried to climb from 32 of them to saddles, and drove the bonds from 20 other starts, and found 26 paths, repeats included. The choices were of these sorts: in place of an OH bonded to two In, with the molecule's hydrogen going straight to the OH; in place of an OH bonded to two In, with the acid's other oxygen binding. A second learned potential made 164 further searches for saddles and relaxed 200 poses of the adsorbed gas. One of the lowest paths was then tried in DFT. A lower path, or another reaction altogether, may exist. Any barrier between the gas and the path's start wasn't searched for in DFT.", "zero_point_terms": "They are harmonic, from the vibrations of 17 atoms at and around the reacting bonds, with all the others held. Each is for r²SCAN+rVV10's own states, and needn't suit a method whose value is between others. None is given for a value whose free molecule isn't wholly among those atoms."}, "known_errors": ["This sort of step hasn't been checked against measurements. Where 17 of our saddles' energies from the gas were set against experiments, mostly for small molecules on silicon and metals, r²SCAN+rVV10 was off by 0.38 eV on average (70% of their mean size), and too low in 16. On the same structures the error was 0.30 eV (55%) in rev-vdW-DF2, 0.28 eV (51%) in RPBE.", "In 97 random steps of this kind, searched with one potential, a second search with twice the tries found a path more than 0.1 eV lower, or one with no barrier, in 16, where barriers averaged 0.9 eV. Three slower ones hadn't ended, and neither search can find a mechanism that wasn't among its routes.", "On our structures, mostly of non-metals, VASP's single points repeated 133 of r²SCAN+rVV10's barriers to 0.008 eV on average (1% of their mean size), and 159 reaction energies to 0.012 eV (1%). A finer k-mesh moved such values by under 0.01 eV on average (under 1%), and by 0.17 eV at most.", "Energies are electronic ones, extrapolated to no smearing, with no zero-point, thermal or entropy terms and no spin–orbit coupling. They hold for this slab and coverage, and the slab's size wasn't varied for this case."], "doubts": ["Some of these results are doubtful; see the notes after them."], "reacting_bonds": {"site_and_mechanism": "in place of an OH bonded to two In, with the molecule's hydrogen going straight to the OH", "bonds_to_form": ["H146–O130", "In109–O139"], "bonds_to_break": ["O139–H146"], "bonds_free_to_break_or_stay": ["In109–O130", "In115–O130"]}, "outcome": "No barrier was found along this path. DFT followed it downhill to the reacted state. It starts 0.17 eV below the reactants apart, with the gas's nearest atom 2.8 Å from one of the surface's. The path's largest rise is from the path's end to the products apart.", "values": [{"quantity": "barrier from the path's start to its end"}, {"quantity": "largest rise"}, {"quantity": "reaction energy"}, {"quantity": "reaction energy to the lowest product found"}, {"quantity": "reaction energy before anything leaves"}, {"quantity": "desorption energy of what leaves"}], "states": {"about": "All of these are r²SCAN+rVV10's, unless a key names another method. An atom's number is its place in the cell, and a bonded neighbour is any atom within about 1.3 times the sum of the covalent radii, which at a saddle can be a mere contact. Energies count from the surface before the step, with any arriving gas far away. Stiff vibrations are the harmonic ones above 1300 cm⁻¹, of the atoms around the reacting bonds alone. A slab's gap and edges are those of the whole thin slab at its k-points, surface states and underside included, so they aren't the material's own. Where a molecule has no bound empty level, its LUMO is a state of its box. The dipole is the whole cell's, and is positive where its positive end is on top.", "in_order": [{"state": "the surface before the step", "is": "a minimum", "lengths_Å": {"In109–O130": 2.29, "In115–O130": 2.25}, "stiff_vibrations_per_cm": [3813, 3834], "bonded_neighbours_Å": {"In109": "O118 2.16, O95 2.17, O122 2.21, O84 2.24, O99 2.27, O130 2.29", "In115": "O95 2.09, O96 2.15, O124 2.17, O130 2.25, O92 2.28, O128 2.31", "O130": "H138 0.96, In115 2.25, In109 2.29"}, "bader_charges_e": {"In109": 1.96, "In115": 1.97, "O130": -1.25}, "gap_eV": {"r²SCAN+rVV10": 1.77, "HSE06-D3(BJ)": 2.74}, "band_edges_from_the_vacuum_eV": {"r²SCAN+rVV10": {"highest_filled": -5.77, "lowest_empty": -4.0}, "HSE06-D3(BJ)": {"highest_filled": -6.43, "lowest_empty": -3.69}}, "dipole_e_Å": 0.02}, {"state": "the arriving gas", "is": "a molecule of C₂HO₂F₃", "lengths_Å": {"O139–H146": 0.97}, "stiff_vibrations_per_cm": [1348, 1553, 3725], "bonded_neighbours_Å": {"O139": "H146 0.97, C140 1.34", "H146": "O139 0.97"}, "bader_charges_e": {"O139": -1.14, "H146": 0.61}, "homo_lumo_gap_eV": {"r²SCAN+rVV10": 5.75, "HSE06-D3(BJ)": 7.22}}, {"state": "the path's start", "is": "no minimum, but the point from which DFT's free relaxation began, as the potential's search placed it", "energy_eV": -0.17, "lengths_Å": {"H146–O130": 2.95, "In109–O139": 4.82, "O139–H146": 0.97, "In109–O130": 2.31, "In115–O130": 2.3}}, {"state": "the path's end", "is": "a minimum", "energy_eV": -2.03, "lengths_Å": {"H146–O130": 0.99, "In109–O139": 2.35, "O139–H146": 1.69, "In109–O130": 4.01, "In115–O130": 2.29}, "stiff_vibrations_per_cm": [1561, 1627, 3302, 3570, 3811], "bonded_neighbours_Å": {"In109": "O118 2.10, O95 2.15, O84 2.17, O122 2.18, O99 2.30, O139 2.35", "In115": "O95 2.10, O96 2.11, O92 2.16, O124 2.21, O130 2.29, O128 2.32", "O130": "H138 0.98, H146 0.99, In115 2.29", "O139": "C140 1.26, In109 2.35", "H146": "O130 0.99"}, "bader_charges_e": {"In109": 1.97, "In115": 1.95, "O130": -1.23, "O139": -1.27, "H146": 0.64}, "gap_eV": {"r²SCAN+rVV10": 1.79, "HSE06-D3(BJ)": 2.76}, "dipole_e_Å": -0.29, "other_bonds_since_the_reactants": "In104–O141 formed"}, {"state": "the surface after the step", "is": "a minimum", "lengths_Å": {"In109–O139": 2.3}, "stiff_vibrations_per_cm": [1581, 3810], "bonded_neighbours_Å": {"In109": "O118 2.11, O95 2.15, O122 2.18, O84 2.18, O99 2.30, O139 2.30", "In115": "O95 2.08, O96 2.11, O124 2.14, O92 2.16, O128 2.26", "O139": "C140 1.25, In109 2.30"}, "bader_charges_e": {"In109": 1.98, "In115": 1.92, "O139": -1.27}, "gap_eV": {"r²SCAN+rVV10": 1.77, "HSE06-D3(BJ)": 2.74}, "band_edges_from_the_vacuum_eV": {"r²SCAN+rVV10": {"highest_filled": -6.15, "lowest_empty": -4.38}, "HSE06-D3(BJ)": {"highest_filled": -6.83, "lowest_empty": -4.09}}, "dipole_e_Å": -0.38, "other_bonds_since_the_reactants": "In104–O141 formed"}, {"state": "the leaving gas", "is": "a molecule of H₂O", "lengths_Å": {"H146–O130": 0.96}, "stiff_vibrations_per_cm": [1642, 3813, 3915], "bonded_neighbours_Å": {"O130": "H146 0.96, H138 0.96", "H146": "O130 0.96"}, "bader_charges_e": {"O130": -1.14, "H146": 0.57}, "homo_lumo_gap_eV": {"r²SCAN+rVV10": 7.22, "HSE06-D3(BJ)": 7.97}}]}, "structures": {"about": "Positions in Å of the reacting groups and the atoms that hold them, with the vacuum along +z. The slab is periodic in its plane, so two bonded atoms may be printed a cell apart. The minima and saddles are r²SCAN+rVV10's.", "the path's start": "O84 6.87 0.04 12.14; O92 12.64 0.94 13.32; O95 9.13 0.84 13.47; O96 10.75 -1.75 13.51; O99 7.54 -2.19 13.84; In104 9.27 -3.34 13.95; In109 7.32 0.01 14.33; In115 10.82 0.17 14.48; O118 5.38 -0.79 14.78; O122 7.05 2.12 14.90; O124 10.88 2.26 15.05; O128 12.62 -0.94 15.41; O130 9.05 -0.41 15.82; H138 9.00 0.18 16.57; O139 7.12 -1.59 18.87; C140 6.84 -2.80 19.36; O141 7.26 -3.85 18.97; C142 5.85 -2.66 20.54; F143 6.28 -1.76 21.43; F144 4.65 -2.26 20.09; F145 5.70 -3.83 21.15; H146 7.72 -1.70 18.12", "the path's end": "O84 6.87 0.09 12.11; O92 12.71 0.97 13.28; O95 9.09 0.74 13.66; O96 10.76 -1.74 13.52; O99 7.48 -2.15 13.73; In104 9.24 -3.30 14.04; In109 7.14 0.06 14.27; In115 11.00 0.20 14.34; O118 5.29 -0.81 14.76; O122 7.02 2.15 14.88; O124 10.91 2.32 14.97; O128 12.73 -0.98 15.33; O130 10.43 0.19 16.56; H138 10.45 1.16 16.56; O139 7.93 -0.73 16.34; C140 7.89 -1.96 16.56; O141 8.69 -2.85 16.22; C142 6.67 -2.49 17.37; F143 5.87 -1.53 17.83; F144 5.92 -3.30 16.56; F145 7.06 -3.24 18.40; H146 9.48 -0.09 16.59"}, "notes_on_the_results": {"doubts": ["The old group bridged, but at the path's end O139 has no bond to In115. "]}, "run_times": ["search for the step's paths with the learned potential PET-MAD and D3(BJ) (146 atoms): 3,744 s on 16 vCPUs (Intel Xeon).", "first guesses at the step's saddles with the learned potential PET-MAD and D3(BJ) (146 atoms): 427 s on 16 vCPUs (Intel Xeon).", "searches for saddles and their ends with a learned potential, and not DFT, 3 runs (146 atoms): 36 to 375 s each on one shared H100.", "turning groups about their bonds, with no energies: 2 s on 4 vCPUs (AMD EPYC).", "relaxations with a learned potential, and not DFT, 2 runs (143 to 146 atoms): 41 to 65 s each on one shared H100.", "checks of the proposed structures with the learned potential PET-MAD and D3(BJ), 2 runs (146 atoms): 37 to 188 s each on 8 vCPUs (AMD EPYC).", "r²SCAN+rVV10 relaxation in our DFT code, with the learned potential PET-MAD choosing the steps, 8 runs (138 to 146 atoms): 67 to 295 s each on 16 vCPUs (AMD EPYC, Intel Xeon).", "r²SCAN+rVV10 single point in our DFT code, with a search for lower electronic states, 10 runs (138 to 146 atoms): 82 to 381 s each on 16 vCPUs (AMD EPYC, Intel Xeon).", "r²SCAN+rVV10 relaxation of a molecule in our DFT code, with the learned potential PET-MAD choosing the steps, 2 runs (3 to 8 atoms): 20 to 41 s each on 8 vCPUs (AMD EPYC).", "r²SCAN+rVV10 single point of a molecule in our DFT code, with a search for lower electronic states, 2 runs (3 to 8 atoms): 23 to 31 s each on 8 vCPUs (AMD EPYC, Intel Xeon).", "r²SCAN+rVV10 search for saddles and their ends in our DFT code, with the learned potential PET-MAD choosing the steps (146 atoms): 412 s on 16 vCPUs (AMD EPYC).", "search for the lowest product with the learned potential PET-MAD and D3(BJ) (146 atoms): 345 s on 16 vCPUs (AMD EPYC).", "rev-vdW-DF2 single point in our DFT code, with a search for lower electronic states, 2 runs (138 to 143 atoms): 53 to 75 s each on 16 vCPUs (AMD EPYC).", "RPBE single point in our DFT code, with a search for lower electronic states, 2 runs (138 to 143 atoms): 41 to 64 s each on 16 vCPUs (AMD EPYC).", "HSE06-D3(BJ) single point in our DFT code, with a search for lower electronic states, 2 runs (138 to 143 atoms): 15 to 17 s each on one H200.", "ωB97M-V single point in our DFT code, with a search for lower electronic states, 2 runs (138 to 143 atoms): 35 to 37 s each on one H200.", "rev-vdW-DF2 single point of a molecule in our DFT code, with a search for lower electronic states, 2 runs (3 to 8 atoms): 19 to 21 s each on 8 vCPUs (AMD EPYC).", "RPBE single point of a molecule in our DFT code, with a search for lower electronic states, 2 runs (3 to 8 atoms): 12 to 16 s each on 8 vCPUs (AMD EPYC).", "HSE06-D3(BJ) single point of a molecule in our DFT code, with a search for lower electronic states, 2 runs (3 to 8 atoms): 20 to 36 s each on 8 vCPUs (AMD EPYC, Intel Xeon).", "ωB97M-V single point of a molecule in our DFT code, with a search for lower electronic states, 2 runs (3 to 8 atoms): 55 to 100 s each on 8 vCPUs (AMD EPYC).", "rev-vdW-DF2 single points on 2 structures in our DFT code, with a search for lower electronic states (146 atoms): 128 s on 16 vCPUs (AMD EPYC).", "RPBE single points on 2 structures in our DFT code, with a search for lower electronic states (146 atoms): 98 s on 16 vCPUs (AMD EPYC).", "HSE06-D3(BJ) single points on 2 structures in our DFT code, with a search for lower electronic states (146 atoms): 34 s on one H200.", "ωB97M-V single points on 2 structures in our DFT code, with a search for lower electronic states (146 atoms): 75 s on one H200.", "r²SCAN+rVV10 force constants by finite differences in our DFT code, 3 runs (138 to 146 atoms): 867 to 2,154 s each on 16 vCPUs (AMD EPYC, Intel Xeon).", "r²SCAN+rVV10 force constants by finite differences in our DFT code, 2 runs (3 to 8 atoms): 64 to 94 s each on 8 vCPUs (AMD EPYC, Intel Xeon)."]}